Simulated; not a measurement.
{"formula": "NbO2", "space_group": "I4_1/a", "property": "point defect", "of": {"defect": "N on O's site", "site": ["O", "16f", 0.1094, 0.3851, 0.4868]}, "method": {"name": "HSE06 supercell at one k-point, with the atoms held where r²SCAN left them after a search in PBEsol, and corrected for its size", "program": "VASP 6.6.1, with our DFT code for the band gap and the permittivities, and pydefect 0.10.1 for the correction"}, "notes": ["Only the nearest neighbours are listed, so longer bonds may be left out.", "The remaining notes are on the crystal's structure and ground state.", "A crystal with this formula and space group has been made, but this one began from another, predicted structure, and needn't have the same arrangement of atoms."], "caution": "Some of these results are doubtful; see the notes after them.", "structure": {"origin_choice": 2, "cell": {"a": 9.688, "c": 5.991}, "sites": [["Nb", "16f", 0.0115, 0.0078, 0.2767], ["O", "16f", 0.1027, 0.4012, 0.0078], ["O", "16f", 0.1094, 0.3851, 0.4868]], "relaxed_in": "r²SCAN", "starting_structure": "a calculated one from the Open Quantum Materials Database"}, "values": {"host_band_gap_eV": 1.28, "stable_charges": null, "transition_levels": [{"charges": "+1/-1", "above_valence_band_eV": null, "below_conduction_band_eV": null}]}, "ground_state": {"method": "r²SCAN", "program": "our DFT code", "energy_above_hull_meV_per_atom": 0, "magnetic_order": "none"}, "notes_on_the_results": {"notes": ["Charges from +1 to −1 were calculated, in a supercell of 72 atoms whose images lie 9.7 Å apart. There, at one mean-value k-point, away from Γ, VASP relaxed ten defect structures with PBEsol, and then, with r²SCAN, the best at each charge that the defect held. A relaxation stops, often at its first step in the second functional, once it is predicted to gain under 4 meV more in the first or 8 meV in the second, and that gain is counted. One that runs out of steps may have up to 50 meV left. The size correction (after Kumagai and Oba) uses a static permittivity of 21 to 32 by axis. Of two sites it is on the one that is lowest at a charge of −1, by 0.32 eV in PBEsol. Its other charges were started only there, and on another site its levels may differ.", "VASP then ran HSE06 on two of the defect's structures and on the perfect cell, with the atoms held. Those are the states that were stable in r²SCAN or might become so, and the hybrid hasn't tested any other charge. The valence-band top is the perfect cell's highest level, moved by r²SCAN's step from its k-point to the true top, and the gap of 1.3 eV is HSE06's by our DFT code.", "The study in r²SCAN has these doubts. At a charge of +1, but for the move of the valence-band top to HSE06's, holes are bound hardly more deeply than in the perfect crystal, if at all, and may lie on the host. So that charge isn't counted. Whether a charge more positive than −1 is stable isn't known, since that turns on an energy that this method can't give. The hybrid ran only on its structures, so a level beside a charge of +1 isn't settled here either.", "As the Fermi level rises through the gap, the defect's charge seems to go from +1 to −1. (+1/−1) isn't settled: at a charge of 0, not every starting structure settled in the search for a distortion that traps its electron. Whatever that state's energy, the charges +1 and −1 cross 0.74 eV above the valence-band top and 0.54 eV below the conduction-band bottom, so the donor level is at least that deep. The charge of −1 may not be stable at all, since the state at a charge of 0 may lie lower.", "Counting from the valence-band top, the study from r²SCAN's energies, in the same gap, has (+1/−1) unsettled at 0.78 eV. Not all of that study's levels are settled.", "At a charge of −1, it has 3 Nb at 1.93 to 2.09 Å, where O had 3 Nb at 2.01 to 2.08 Å. At a charge of +1, it has 3 Nb at 1.96 to 2.15 Å, where O had 3 Nb at 2.01 to 2.08 Å.", "Not every starting structure settled in the search for a distortion that traps an electron at a charge of +1, so a lower state at a charge of 0 may have been missed.", "The remaining notes are on the crystal's structure and ground state.", "At its size, the gap in r²SCAN is typically 20 to 40% too narrow, by our tests, and can be under half the real one."], "on_the_method": {"known_error": "Only two deep acceptors' levels were checked, which were 0.06 and 0.13 eV deeper than measured."}}, "run_times": {"this_property": ["Our DFT code, r²SCAN single point (24 atoms, 32 k-points): 9 s on 4 vCPUs (AMD EPYC).", "Our DFT code, HSE06 single point with band energies (24 atoms, 81 k-points, bands at 2 k-points): 2.3 min on 16 vCPUs (AMD EPYC).", "Our DFT code, r²SCAN single point with band energies (24 atoms, 81 k-points, bands at 4 k-points): 13 s on 4 vCPUs (AMD EPYC).", "Our DFT code, r²SCAN DFPT Γ-point phonons, permittivity and Born charges with their ground state (24 atoms, 160 k-points, further k-points of its own for the field's response): 1.9 min on 16 vCPUs (AMD EPYC).", "pydefect, finite-size charge corrections, 11 runs: 2 to 3 s each on 4 vCPUs (AMD EPYC), summing to 25 s.", "Its runs, timed or not, include those on the perfect crystal, and the semilocal search for the defect's structures."]}}